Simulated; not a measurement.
{"formula": "Ta2Ru5ZnB2", "space_group": "P4/mbm", "property": "optical response and colour of a metal", "method": {"name": "r²SCAN", "program": "dft", "known_error": "In our tests on 21 metals, its reflectance near 633 nm missed the measured one by 4 percentage points in the median, but by 19 to 28 in copper, TiN and AuAl₂, and in an earlier test by 38 in VN."}, "notes": ["The spectrum is that of independent particles, without local fields or spin–orbit coupling. The free electrons' damping isn't calculated, but taken as 0.1 eV. The transitions between bands are smeared by 0.1 eV, and their lifetimes, which would smooth peaks and dips, are left out.", "A reflectance is a flat surface's at normal incidence, and the colour is that of its mirror reflection in daylight. They and ε are means over polarisations. The film is free-standing and has that mean ε, and the sunlight is AM1.5G. The sphere is far smaller than the wavelength, and a value for a range is a mean over photon energy.", "The lowest plasmon is taken as the first energy at which ε₁ rises through zero with an ε₂ under 2, or under 5 if that zero is sharp. The strongest peak of energy loss can lie far higher. Over 8 eV ε₁ often grazes zero, so the plasmon can be many eV wide, and another zero could have counted. Its energy hasn't been tested against measurement."], "structure": {"cell": {"a": 9.196, "c": 3.004}, "sites": [["Ta", "4g", 0.1768, 0.6768, 0], ["Ru", "2c", 0, 0.5, 0.5], ["Ru", "8j", 0.0714, 0.2149, 0.5], ["Zn", "2a", 0, 0, 0], ["B", "4g", 0.3741, 0.8741, 0]], "relaxed_in": "r²SCAN", "starting_structure": "a calculated one from the Alexandria database"}, "values": {"unscreened_plasma_energy_of_free_electrons_eV": 3.63, "least_unscreened_plasma_energy_over_polarisations_eV": 2.39, "polarisation_of_plasmon_and_onset": "along c", "lowest_plasmon_eV": 9.68, "interband_onset_eV": null, "reflectance_percent": {"450 nm": 53, "550 nm": 52, "633 nm": 52, "650 nm": 52}, "permittivity_at_633_nm": {"ε1": 16, "ε2": 25}, "interband_ε2": {"0.5 eV": 35, "0.75 eV": 18, "1 eV": 19, "1.25 eV": 20, "1.5 eV": 22, "2 eV": 25, "3 eV": 24, "5 eV": 14}, "colour_CIELAB": {"L*": 78, "a*": 0, "b*": -1, "C*": 1}, "sunlight_absorbed_by_an_opaque_piece_percent": 47, "daylight_through_a_10_nm_film_percent": 17, "width_of_hyperbolic_range_eV": 0.0, "absorption_of_a_small_sphere_in_water_um2_per_um3": {"400 to 700 nm": 8.0, "700 to 1350 nm": 4.0}, "mean_interband_ε2_from_800_to_2500_nm": 21}, "ground_state": {"method": "r²SCAN", "program": "dft", "energy_above_hull_meV_per_atom": 0, "magnetic_order": "none"}, "notes_on_the_results": {"notes": ["The free electrons' plasma energy is 3.63 eV (2.4 across c and 5.3 along c). The plasmon is given for light polarised along c, where the crystal conducts best. That polarisation's ε₁ first rises through zero at 1.02 eV, but with an ε₂ of 12 that is too damped to count as a plasmon. The lowest zero that is sharp, or has little loss, is the plasmon at 9.68 eV.", "Up to 8 eV, the mean ε₂ of the transitions between bands has a local peak of 26 at 2.6 eV. For light polarised along c, the ε₂ of the transitions between bands is already over 1 at 0.3 eV, the lowest energy that is looked at, so no onset is given. A clear window, in which it stays under 1 just above the plasmon, is looked for only where the plasmon lies under 5 eV.", "At 633 nm, depending on the polarisation, it reflects 52% across c and 54% along c, a contrast of 2 points.", "Between 0.5 and 5 eV, a small sphere of it in water absorbs with its most prominent peak at 0.98 eV, where its cross-section for each volume is 4.8 μm² per μm³ and ε is −2.9 + 11i for the polarisation that absorbs most. By 5 eV that cross-section has risen further, to 38. The sphere's plasmon needs ε₁ near −3.5 and a small ε₂.", "From 0.59 eV to 1.02 eV, ε₁ is negative for one polarisation and positive for another, and that is the widest of several such stretches. But to count as hyperbolic it has to be larger in size than ε₂ in both, and no such range is 0.05 eV wide. Within that stretch it comes nearest at 0.88 eV, where ε is 17 + 26i across c and −12 + 11i along c."]}, "run_times": {"this_property": ["r²SCAN single point with independent-particle optics (20 atoms, 224 k-points, 112-point k-mesh for the optics, 279 bands, k·p interpolation between the k-points): 4.3 min on 4 vCPUs (Intel Xeon)."]}}